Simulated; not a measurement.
{"formula": "AgCu2PS4", "space_group": "Pmn2_1", "property": "spin–orbit splittings at the band edges", "method": {"name": "r²SCAN with spin–orbit coupling", "program": "dft", "known_error": "In our tests on 11 semiconductors with no atom heavier than tellurium, r²SCAN's split-off energies were typically 5% under the measured ones (in Carrier and Wei, arXiv:cond-mat/0403409), while its gaps are usually too narrow, and its spin splittings have had only one test against measurement (Sakano et al., arXiv:1205.3005)."}, "notes": ["The bands, and so the gap, were made self-consistent with spin–orbit coupling, with no atom moved.", "Coordinates of k are in the reciprocal axes of the conventional cell.", "The remaining notes are on the crystal's structure and ground state.", "r²SCAN puts Cu's and Ag's filled d levels too high, so such a compound's gap is typically 0.6 to 1.1 eV too narrow, and can close."], "values": {"r²SCAN_gap_without_the_coupling_eV": 1.52, "r²SCAN_gap_with_the_coupling_eV": 1.52, "valence_top_at": "zone-boundary point k = (0, 0.5, 0)", "conduction_bottom_at": "Γ", "valence_spin_splitting_meV": 0, "valence_spin_splitting_coefficient_α_eV_Å": "under 0.05", "conduction_spin_splitting_meV": 0, "conduction_spin_splitting_coefficient_α_eV_Å": "under 0.05"}, "structure": {"cell": {"a": 7.633, "b": 6.267, "c": 6.176}, "sites": [["Ag", "2a", 0, 0.1486, 0], ["Cu", "4b", 0.2486, 0.3187, 0.5009], ["P", "2a", 0, 0.8129, 0.5085], ["S", "2a", 0, 0.1343, 0.5937], ["S", "2a", 0, 0.779, 0.174], ["S", "4b", 0.2204, 0.6622, 0.6333]], "relaxed_in": "r²SCAN", "starting_structure": "a calculated one from the Materials Project"}, "ground_state": {"method": "r²SCAN", "program": "dft", "energy_above_hull_meV_per_atom": 0, "magnetic_order": "none"}, "notes_on_the_results": {"notes": ["Without the coupling, neither edge is a threefold level that lies clear of the other bands, so no split-off energy is given.", "Spins at the valence edge: the band's two branches lie within 1 meV of each other. Near the zone-boundary point k = (0, 0.5, 0) they have no splitting that is linear in k, or one with a coefficient under 0.05 eV Å.", "Spins at the conduction edge: the band's two branches lie within 1 meV of each other. Near Γ they have no splitting that is linear in k, or one with a coefficient under 0.05 eV Å."]}, "run_times": {"this_property": ["r²SCAN+SOC single point with band energies (16 atoms, 36 k-points, with a search for the band edges): 6.7 min on 16 vCPUs (AMD EPYC)."]}}